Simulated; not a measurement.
{"formula": "CuBeGaSe3", "space_group": "Cm", "property": "point defect", "of": {"defect": "F on Se's site", "site": ["Se", "2a", 0.4933, 0, 0.7338]}, "method": {"name": "r²SCAN supercell at one k-point, searched from several starting structures in PBEsol, corrected for its size, and set against HSE06's band edges", "program": "VASP 6.6.1, with our DFT code for the band edges and the permittivity, and pydefect 0.10.1 for the correction"}, "notes": ["F₂ is taken as no richer than at 1000 K and 1 bar, and all else is at 0 K.", "Only the nearest neighbours are listed, so longer bonds may be left out.", "The remaining notes are on the crystal's structure and ground state.", "r²SCAN puts Cu's and Ag's filled d levels too high, so such a compound's gap is typically 0.6 to 1.1 eV too narrow, and can close."], "values": {"host_band_gap_eV": 1.79, "stable_charges": [1, -1], "further_charges_may_be_stable": true, "transition_levels": [{"charges": "+1/-1", "above_valence_band_eV": 0.72, "below_conduction_band_eV": 1.07}], "formation_energy_with_fermi_level_at_valence_band_top_eV": {"+1": 1.54, "0": 2.31, "-1": 2.98}, "formation_energy_with_fermi_level_in_mid_gap_eV": 2.08, "growth_for_these_energies": {"favours_the_defect": "most", "chemical_potentials_from_elements_at_0_K_eV": {"F": -4.77, "Se": -0.91}, "in_equilibrium_with": ["the phases into which the crystal would decompose, in its place", "elemental Cu", "solid BeSe from the Materials Project", "solid CuGaSe₂ from the Materials Project", "solid BeF₂ from the Materials Project", "solid GaSe from the Materials Project"]}, "capture_of_a_carrier": {"charge_before": 1, "captures": "electron", "zero_phonon_line_eV": 1.03, "relaxation_energy_eV": 0.94, "mean_phonon_energy_meV": 26, "huang_rhys_factor": 35.3, "classical_barrier_to_nonradiative_capture_eV": 0.0, "emission_peak_if_radiative_eV": null, "emission_width_at_300_K_eV": null}}, "structure": {"cell": {"a": 12.736, "b": 3.841, "c": 5.482, "beta": 115.42}, "sites": [["Cu", "2a", 0, 0, 0], ["Be", "2a", 0.3395, 0, 0.3417], ["Ga", "2a", 0.6694, 0, 0.6829], ["Se", "2a", 0.1771, 0, 0.4139], ["Se", "2a", 0.4933, 0, 0.7338], ["Se", "2a", 0.8373, 0, 0.1153]], "relaxed_in": "r²SCAN", "starting_structure": "a calculated one, made by putting other elements into a structure from the Materials Project or the Crystallography Open Database and relaxing it with the learned potential PET-OMat"}, "ground_state": {"method": "r²SCAN", "program": "our DFT code", "energy_above_hull_meV_per_atom": 27, "magnetic_order": "none"}, "notes_on_the_results": {"notes": ["Charges from +1 to −1 were calculated, in a supercell of 54 atoms whose images lie 11.5 Å apart. There, at one mean-value k-point, away from Γ, VASP relaxed 13 defect structures with PBEsol, and then, with r²SCAN, the best at each charge that the defect held. A relaxation stops, often at its first step in the second functional, once it is predicted to gain under 4 meV more in the first or 8 meV in the second, and that gain is counted. One that runs out of steps may have up to 50 meV left. The size correction (after Kumagai and Oba) uses a static permittivity of 9.7 to 10.3 by axis. Of three sites it is on the one that is lowest at a charge of +1, by 0.32 and 0.59 eV in PBEsol. Its other charges were started only there, and on another site its levels may differ.", "Aligned by the mean electrostatic potential, HSE06's valence-band top lies 0.58 eV below r²SCAN's, and its conduction-band bottom 0.18 eV above r²SCAN's, whose gap is 1.03 eV with the supercell's settings. Unless it is said below, a deep level stays put while those edges move, so its depth changes by that edge's shift.", "The level (+1/−1) takes more than one electron at once, but there the charge 0 lies 0.05 eV higher, so near that a negative U isn't shown.", "At a charge of +1, it has 1 Be at 1.55 Å and 1 Ga at 2.09 Å, where Se had 1 Be at 2.20 Å, 1 Ga at 2.38 Å and 2 Cu at 2.39 Å (of which 2 Cu are now 3.45 to 3.52 Å away), and lies 0.8 Å off the site. At a charge of −1, it has 1 Be at 1.46 Å and 1 Ga at 2.45 Å, where Se had 1 Be at 2.20 Å, 1 Ga at 2.38 Å and 2 Cu at 2.39 Å (of which 2 Cu are now 2.77 to 2.88 Å away), and lies 0.9 Å off the site, and one Ga atom has moved 1.1 Å towards the defect's site.", "These energies put the crystal 27 meV per atom above its competing phases of other formulas, which is within the functional's error, so it is taken as level with them, which narrows the chemical potentials' range or fixes them.", "At a charge of +1 the defect can capture an electron from the conduction-band bottom, which frees 1.03 eV. The atoms then move, by 6.4 amu^½ Å in mass-weighted distance, and give 0.94 eV to phonons, so the emission peaks at 0.09 eV. Of that relaxation, 0.06 eV is the correction for the cell's size, mostly for the ions' polarisation beyond it. The motion and its forces are only those within the cell. By the forces that set off that motion, the phonons' mean energy is 26 meV, and so the Huang–Rhys factor is 35. That makes the band 0.37 eV wide at half its height in the cold, and 0.54 eV at 300 K. The two states' parabolas cross 0.00 eV up, which is the classical barrier to capture without light. Any error in HSE06's gap passes into these energies. This capture is at the level (+1/0), 0.77 eV above the valence-band top and 1.03 eV below the conduction-band bottom. That isn't among the levels above, since the state at a charge of 0 misses being stable by 0.05 eV where it comes nearest. In that state, with one unpaired electron and 56% of the atoms' spin on one Ga and one Se, it has 1 Be at 1.48 Å and 1 Ga at 2.42 Å, where Se had 1 Be at 2.20 Å, 1 Ga at 2.38 Å and 2 Cu at 2.39 Å (of which 2 Cu are now 3.10 Å away), and lies 0.7 Å off the site. Stiff modes rule the phonons' mean energy, so the Huang–Rhys factor is a lower bound. By these energies so much of what the capture frees goes to phonons that it would hardly give light, so its peak and width are only for information. In our tests in GaN, this method's emission peaks were 0.15 to 0.9 eV too low."], "on_the_method": {"known_error": "Twenty donors' levels were 0.15 eV from measured ones on average, but the seven deeper than 0.1 eV were 0.4 off and the worst 1.4; formation energies were 0.5 eV off for Schottky and Frenkel pairs, nearly all in halides, and a like calculation of neutral oxygen vacancies was 0.8 eV off."}}, "run_times": {"this_property": ["Our DFT code, r²SCAN single point (6 atoms, 72 k-points): 5 s on 4 vCPUs (AMD EPYC 9R45).", "Our DFT code, HSE06 single point with band energies (6 atoms, 135 k-points, bands at 4 k-points): 91 s on 16 vCPUs (AMD EPYC).", "Our DFT code, r²SCAN single point with band energies (6 atoms, 144 k-points, bands at 4 k-points): 9 s on 4 vCPUs (AMD EPYC).", "Our DFT code, r²SCAN DFPT Γ-point phonons, permittivity and Born charges with their ground state (6 atoms, 192 k-points, 1,296-point k-mesh for the density and further k-points of its own for the field's response): 2.0 min on 16 vCPUs (AMD EPYC).", "pydefect, finite-size charge corrections, 13 runs: 1 to 3 s each on 4 vCPUs, summing to 31 s.", "Its runs, timed or not, include those on the perfect crystal, and any on an element, but not those behind its hull of competing phases."]}}